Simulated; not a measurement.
{"formula": "ZrO2", "space_group": "P4_2/nmc", "property": "a dopant's or impurity's charge states, levels and formation energy", "of": {"defect": "interstitial C"}, "series": ["Guests between the atoms in ZrO2 (P4_2/nmc)", "C between the atoms in different crystals"], "results": {"r²SCAN": {"method": {"name": "r²SCAN supercell at one k-point, searched from several starting structures in PBEsol, with more supplied afterwards, corrected for its size, and set against HSE06's band edges, with the energies of the states that are stable or nearly so from a larger supercell of 144 atoms", "program": "VASP 6.6.1 for the supercells and the alignment of the band edges, and our DFT code for the host's permittivities, gap in HSE06 and competing phases, with our own scripts for the search, the relaxations and the size correction", "known_error": "As it's run here, against 10 measured levels of interstitials (all in Si or Ge), this method was 0.08 eV off on average, or 7% of the gap (18% at worst), where guessing mid-gap is 27% off. Any that it didn't find in the gap (2) count as at its edge. That passed our mark. The tests of the method as it's run here weren't blind: the calculation, and our rules for which values count, were refined after results on those cases had been seen, though nothing was fitted to them. Formation energies were checked only for 8 interstitial 3d metals in Si, and were 0.43 eV (16%) from measured ones on average, and mostly too low.", "formation_energies": "They are VASP's, all lowered by 0.26 eV, which is our DFT code's difference from it on single points at a charge of +4, each with its own elements. That is because VASP's PAW files here are lighter. At a charge of −2 the shifted energy still lies about 0.16 eV below our DFT code's."}, "values": {"host_band_gap_in_HSE06_eV": 5.71, "stable_charges": [4, 2, -2, -4], "further_charges_may_be_stable": true, "transition_levels": [{"charges": "+4/+2", "above_valence_band_eV": 3.54, "below_conduction_band_eV": 2.17}, {"charges": "+2/-2", "above_valence_band_eV": 3.57, "below_conduction_band_eV": 2.14}, {"charges": "-2/-4", "above_valence_band_eV": 4.44, "below_conduction_band_eV": 1.27}], "formation_energy_with_fermi_level_at_valence_band_top_eV": {"+4": -8.38, "+3": -4.12, "+2": -1.3, "+1": 2.65, "0": 6.32, "-1": 10.07, "-2": 12.98, "-4": 21.85}, "formation_energy_with_fermi_level_in_mid_gap_eV": 3.04, "growth_for_these_energies": {"favours_the_defect": "most", "chemical_potentials_from_elements_at_0_K_eV": {"C": 0.0}, "in_equilibrium_with": ["elemental C"]}}, "bader_charges": {"method": "Bader's partition of r²SCAN's density in our DFT code, on VASP's structures and spins, in units of e. They are usually much smaller than formal charges.", "by_the_cell's_charge": {"+4": {"guest": 2.04, "nearest_neighbours": [{"element": "O", "count": 4, "mean_charge": -1.23, "in_the_perfect_crystal": -1.35}]}, "+2": {"guest": 1.22, "nearest_neighbours": [{"element": "O", "count": 2, "mean_charge": -1.32, "in_the_perfect_crystal": -1.35}]}, "−2": {"guest": -0.94, "nearest_neighbours": [{"element": "O", "count": 1, "mean_charge": -1.21, "in_the_perfect_crystal": -1.35}]}, "−4": {"guest": -1.81, "nearest_neighbours": [{"element": "Zr", "count": 4, "mean_charge": 2.49, "in_the_perfect_crystal": 2.7}]}}}, "second_code": {"method": "Our DFT code repeated the stable states in r²SCAN as single points on VASP's structures and spins, with its own PAW files and its own energies of the elements. It then searched each for a lower electronic state, with the spin free and the atoms held. The structures, the band edges, any change in a larger supercell and any hydrogen-like estimate are taken from the first calculation, so those aren't checked.", "levels_above_valence_band": {"(+4/+2)": {"VASP_eV": 3.54, "dft_eV": 3.58, "difference_as_percent_of_the_gap": 0.7}, "(+2/−2)": {"VASP_eV": 3.57, "dft_eV": 3.59, "difference_as_percent_of_the_gap": 0.3}, "(−2/−4)": {"VASP_eV": 4.44, "dft_eV": 4.43, "difference_as_percent_of_the_gap": -0.1}}, "formation_energy_from_the_elements_in_mid_gap": {"VASP_eV": 3.3, "dft_eV": 3.04, "difference_as_percent": -8.0}, "search_by_charge": {"+4": "It found no state more than 0.05 eV lower.", "+2": "It found no state more than 0.05 eV lower.", "−2": "It found no state more than 0.05 eV lower.", "−4": "It found no state more than 0.05 eV lower."}}}, "HSE06": {"method": {"name": "HSE06 supercell at one k-point, with the atoms relaxed from where r²SCAN left them after a search in PBEsol, and from the structures that were supplied afterwards, and corrected for its size, with r²SCAN's changes of energy in a larger supercell of 144 atoms", "program": "Our DFT code, after the semilocal runs in VASP 6.6.1, with our own scripts for the search, the relaxations and the size correction", "known_error": "As it's run here, against 9 measured levels of interstitials (all in Si or Ge), this method was 0.13 eV off on average, or 12% of the gap (28% at worst), where guessing mid-gap is 26% off. Any that it didn't find in the gap (2) count as at its edge. That missed our pass mark, since it lacked over a fifth of the levels. It gave no value for 1 more. The tests of the method as it's run here weren't blind: the calculation, and our rules for which values count, were refined after results on those cases had been seen, though nothing was fitted to them."}, "values": {"host_band_gap_eV": 5.71, "stable_charges": [4, -2, -4], "further_charges_may_be_stable": true, "transition_levels": [{"charges": "+4/-2", "above_valence_band_eV": 3.69, "below_conduction_band_eV": 2.02}, {"charges": "-2/-4", "above_valence_band_eV": 4.55, "below_conduction_band_eV": 1.16}]}}, "DD-RSH-CAM": {"method": {"name": "DD-RSH-CAM supercell at one k-point, with the atoms relaxed from where r²SCAN left them after a search in PBEsol, and from the structures that were supplied afterwards, and corrected for its size, with r²SCAN's changes of energy in a larger supercell of 144 atoms", "program": "Our DFT code, after the semilocal runs in VASP 6.6.1, with our own scripts for the search, the relaxations and the size correction", "known_error": "As it's run here, against 9 measured levels of interstitials (all in Si or Ge), this method was 0.23 eV off on average, or 20% of the gap (54% at worst), and mostly too high, where guessing mid-gap is 26% off. Any that it didn't find in the gap (2) count as at its edge. That missed our pass mark, since it lacked over a fifth of the levels. It gave no value for 1 more. The tests of the method as it's run here weren't blind: the calculation, and our rules for which values count, were refined after results on those cases had been seen, though nothing was fitted to them."}, "values": {"host_band_gap_eV": 6.64, "stable_charges": [4, -2, -4], "further_charges_may_be_stable": true, "transition_levels": [{"charges": "+4/-2", "above_valence_band_eV": 4.34, "below_conduction_band_eV": 2.3}, {"charges": "-2/-4", "above_valence_band_eV": 5.19, "below_conduction_band_eV": 1.44}]}}}, "agreement": "The functionals r²SCAN, HSE06 and DD-RSH-CAM agree that this defect can turn positive (a donor level) or negative (an acceptor level), but not on its charges: in r²SCAN it is stable at a charge of +4, +2, −2 and −4; in HSE06 and DD-RSH-CAM at +4, −2 and −4. A level counts here however deep it is, and needn't dope the crystal. Further charges may be stable in each. Of the levels that can be compared, (−2/−4) differs most: r²SCAN, HSE06 and DD-RSH-CAM put it 78%, 80% and 78% of the way up their gaps, and differ by 2% of the gap. These results aren't independent: they share the structures that were supplied, the hybrids otherwise start from r²SCAN's structures and spins, or from each other's, and try no other charge, and r²SCAN takes HSE06's band edges.", "formation_energy_from_the_elements_in_mid_gap": {"about": "The guest comes from its element at 0 K, and any atom that it replaces returns to its own, so no compound limits their chemical potentials. The Fermi level is in the middle of HSE06's gap, and each method has its own lowest charge there. The elements have r²SCAN's structures and magnetic orders in each method, but for weak moments and moves worth under 0.05 eV, and any change that r²SCAN found in a larger supercell is added in each. Unless it's noted otherwise, the r²SCAN and rev-vdW-DF2 values are VASP's, shifted by our DFT code's difference from it on single points in r²SCAN. The HSE06 value comes from the same code and supercells as its levels, with no dispersion forces. The rev-vdW-DF2 value comes from single points in VASP on r²SCAN's structures and spins, at each charge within 0.5 eV of the lowest in r²SCAN. HSE06's and rev-vdW-DF2's formation energies haven't been checked against measurements. The shift of VASP's values is 0.26 eV downwards.", "r²SCAN": {"program": "VASP, shifted towards our DFT code", "charge": 4, "energy_eV": 3.04}, "HSE06": {"program": "our DFT code", "charge": 4, "energy_eV": 2.41, "by_charge_with_fermi_level_at_valence_band_top_eV": {"+4": -9.01, "−2": 13.1, "−4": 22.2}}, "rev-vdW-DF2": {"program": "VASP, shifted towards our DFT code", "charge": 4, "energy_eV": 3.27}, "agreement": {"on_the_sign": "they agree", "spread_eV": 0.86, "spread_as_percent_of_the_mean_size": 30}}, "explaining_quantities": {"about": "These are for the first supercell, and the charges that came out stable, except those whose energy is only an estimate. Each functional relaxes from the last one's structure, and stops once it's predicted to gain under 8 meV more (16 in r²SCAN, after its first step), so distances may be a few hundredths of an Å off its own minimum, or still the last one's. One k-point can split bonds that should be equal, by as much as 6% for a soft centre in a narrow gap, and so a splitting of that size doesn't show a real distortion. A guest's move off its site may be false too. Orbitals are Kohn–Sham ones at the supercell's one k-point, which misses the band edges, and count from that functional's own valence-band top with no correction for the cell's charge, so they aren't transition levels. The nearest atoms needn't all be bonded.", "host_band_edges_on_r²SCAN's_structure_with_the_mean_potentials_aligned": {"r²SCAN": {"valence_band_top_eV": 0.0, "conduction_band_bottom_eV": 4.59}, "HSE06": {"valence_band_top_eV": -0.72, "conduction_band_bottom_eV": 4.99}}, "host_static_permittivity_in_r²SCAN_principal_values": [18.0, 76.2, 76.2], "r²SCAN": {"moments_and_shares": "within VASP's atomic spheres", "by_charge": {"+4": {"no_atom_moved_in_this_functional": true, "nearest_atoms_Å": {"O": [1.38, 1.39, 1.4, 1.4]}, "largest_move_of_a_host_atom_Å": 0.68, "the_cell's_moment_μB": 0, "highest_filled_orbital": {"eV": 0.02, "percent_on_the_guest": 0}, "lowest_empty_orbital": {"eV": 4.66, "percent_on_the_guest": 0}}, "+2": {"no_atom_moved_in_this_functional": true, "nearest_atoms_Å": {"O": [1.29, 1.3, 2.46], "Zr": [2.11]}, "largest_move_of_a_host_atom_Å": 0.6, "the_cell's_moment_μB": 0, "highest_filled_orbital": {"eV": 0.9, "percent_on_the_guest": 24}, "lowest_empty_orbital": {"eV": 4.41, "percent_on_the_guest": 24}}, "-2": {"no_atom_moved_in_this_functional": true, "nearest_atoms_Å": {"O": [1.42], "Zr": [2.09, 2.2, 2.25]}, "largest_move_of_a_host_atom_Å": 1.59, "the_cell's_moment_μB": 0, "highest_filled_orbital": {"eV": 1.41, "percent_on_the_guest": 28}, "lowest_empty_orbital": {"eV": 4.67, "percent_on_the_guest": 0}}, "-4": {"nearest_atoms_Å": {"Zr": [2.09, 2.1, 2.14, 2.17], "O": [2.58, 2.59]}, "largest_move_of_a_host_atom_Å": 2.24, "the_cell's_moment_μB": 0, "highest_filled_orbital": {"eV": 1.78, "percent_on_the_guest": 31}, "lowest_empty_orbital": {"eV": 4.58, "percent_on_the_guest": 0}}}}, "HSE06": {"moments_and_shares": "Hirshfeld's and Voronoi's, in our DFT code", "by_charge": {"+4": {"nearest_atoms_Å": {"O": [1.37, 1.38, 1.39, 1.4]}, "largest_move_of_a_host_atom_Å": 0.68, "the_cell's_moment_μB": 0, "highest_filled_orbital": {"eV": -0.01, "percent_on_the_guest": 0}, "lowest_empty_orbital": {"eV": 5.83, "percent_on_the_guest": 0}}, "-2": {"nearest_atoms_Å": {"O": [1.41], "Zr": [2.09, 2.19, 2.25]}, "largest_move_of_a_host_atom_Å": 1.58, "the_cell's_moment_μB": 0, "highest_filled_orbital": {"eV": 1.62, "percent_on_the_guest": 41}, "lowest_empty_orbital": {"eV": 5.81, "percent_on_the_guest": 1}}, "-4": {"nearest_atoms_Å": {"Zr": [2.08, 2.09, 2.14, 2.17], "O": [2.58, 2.58]}, "largest_move_of_a_host_atom_Å": 2.25, "the_cell's_moment_μB": 0, "highest_filled_orbital": {"eV": 2.0, "percent_on_the_guest": 45}, "lowest_empty_orbital": {"eV": 5.71, "percent_on_the_guest": 1}}}}, "DD-RSH-CAM": {"moments_and_shares": "Hirshfeld's and Voronoi's, in our DFT code", "by_charge": {"+4": {"nearest_atoms_Å": {"O": [1.35, 1.37, 1.38, 1.39]}, "largest_move_of_a_host_atom_Å": 0.69, "the_cell's_moment_μB": 0, "highest_filled_orbital": {"eV": -0.04, "percent_on_the_guest": 0}, "lowest_empty_orbital": {"eV": 6.73, "percent_on_the_guest": 0}}, "-2": {"nearest_atoms_Å": {"O": [1.4], "Zr": [2.08, 2.2, 2.26]}, "largest_move_of_a_host_atom_Å": 1.57, "the_cell's_moment_μB": 0, "highest_filled_orbital": {"eV": 1.91, "percent_on_the_guest": 43}, "lowest_empty_orbital": {"eV": 6.75, "percent_on_the_guest": 1}}, "-4": {"nearest_atoms_Å": {"Zr": [2.09, 2.1, 2.15, 2.17], "O": [2.58, 2.6]}, "largest_move_of_a_host_atom_Å": 2.25, "the_cell's_moment_μB": 0, "highest_filled_orbital": {"eV": 2.21, "percent_on_the_guest": 47}, "lowest_empty_orbital": {"eV": 6.64, "percent_on_the_guest": 1}}}}}, "structure": {"host": {"relaxed_in": "r²SCAN", "relaxed_by": "our DFT code", "origin_choice": 2, "cell": {"a": 3.601, "c": 5.227}, "sites": [["Zr", "2a", 0.75, 0.25, 0.75], ["O", "4d", 0.25, 0.25, 0.0532]], "starting_structure": "a calculated one from the Materials Project"}, "defect_in_r²SCAN": {"supercell_vectors_Å": [[3.601, 7.202, -5.227], [3.601, 7.202, 5.227], [7.202, -3.601, -5.227]], "the_16_nearest_atoms_from_the_guest_by_charge_Å": {"+4": [["O", 0.0, -0.69, 1.2], ["O", -1.18, 0.72, -0.17], ["O", 1.18, 0.74, -0.15], ["O", 0.04, -0.87, -1.1], ["Zr", 0.05, 1.05, -2.21], ["Zr", 2.11, -1.05, 0.85], ["Zr", -2.12, -1.07, 0.89], ["O", 0.0, 2.75, -0.87], ["O", -1.85, 0.75, 2.29], ["O", 1.87, 0.7, 2.31], ["O", 0.04, 2.59, 1.84], ["O", -1.74, -2.75, -0.32], ["Zr", -1.73, 2.7, 0.76], ["O", 1.81, -2.75, -0.33], ["Zr", 1.78, 2.75, 0.8], ["Zr", 0.01, -2.86, -1.83]], "+2": [["O", 0.27, -1.26, -0.15], ["O", -0.9, 0.49, -0.79], ["Zr", 1.07, 0.98, 1.53], ["O", -0.98, 0.77, 2.12], ["O", 2.5, 0.59, -0.27], ["O", 0.71, 2.49, 0.09], ["Zr", -1.16, -1.44, -1.84], ["O", 0.9, -1.02, 2.58], ["O", -2.78, -1.11, -0.04], ["O", 0.82, -1.24, -2.62], ["Zr", -2.82, 0.59, 1.15], ["Zr", -0.99, 2.64, -1.52], ["Zr", 2.63, -1.11, -1.56], ["O", -1.26, -3.06, -0.58], ["Zr", 0.85, -3.03, 1.22], ["O", -1.03, 0.43, -3.22]], "-2": [["O", -0.05, -1.18, -0.79], ["Zr", -0.22, 1.67, 1.24], ["Zr", -0.01, -1.76, 1.32], ["Zr", -1.63, 0.16, -1.54], ["Zr", 1.85, -0.17, -1.28], ["O", 0.19, 0.25, -2.68], ["O", -0.14, 0.03, 2.78], ["O", -2.05, 1.92, -0.3], ["O", -2.39, -1.52, -0.39], ["O", 2.12, 1.84, -0.65], ["O", 2.17, -2.0, -0.27], ["O", 1.7, 1.6, 1.99], ["O", 1.76, -1.66, 2.3], ["O", -1.82, -1.8, 2.22], ["O", 0.0, 3.48, 0.12], ["O", -1.99, 1.79, 2.31]], "-4": [["Zr", 1.52, -0.46, -1.36], ["Zr", -1.71, -0.17, -1.2], ["Zr", -0.15, 1.54, 1.48], ["Zr", -0.21, -1.82, 1.17], ["O", -0.2, -2.08, -1.52], ["O", -0.23, -0.29, 2.56], ["O", -1.89, 1.82, 0.23], ["O", 1.66, 2.09, 0.58], ["O", 1.65, -2.2, 0.2], ["O", -0.1, -0.1, -2.84], ["O", -2.08, -1.95, 0.15], ["O", 1.91, 1.53, -2.06], ["O", 3.31, -0.11, -0.25], ["O", -2.08, 1.56, -2.44], ["O", -0.19, 3.65, -0.38], ["O", 1.7, -1.81, 2.84]]}}}, "notes": {"on all the methods": ["Charges from +4 to −4 were calculated, in a supercell of 60 atoms whose images lie 9.6 Å apart. There, at one mean-value k-point, away from Γ, VASP relaxed 94 defect structures with PBEsol, and then, with r²SCAN, the best at each charge that the defect held. A relaxation stops, often at its first step in the second functional, once it is predicted to gain under 4 meV more in the first or 8 meV in the second (16 after its first step), and that gain is counted. One that runs out of steps may have up to 50 meV left. The size correction (after Kumagai and Oba) uses a static permittivity of 18 to 76 by axis. Of the structures in PBEsol, 52 began from random places, at charges of +4, +2, +1, 0 and −2, and two of these came to no usable end. Where PBEsol left other forms near the best there, the lowest few were relaxed in r²SCAN too. Last, eleven in PBEsol began from the best structure of a nearby charge. That stage, with its finds carried to nearby charges, lowered the first supercell's own state by 0.35 eV at +1. Since the first supercell's size can decide between close structures, one more of them, at a charge of −2, was relaxed in r²SCAN in a larger one too. No clearly lower state came of that. After all that, two more structures were supplied, since other runs of ours suggested a lower state or a further stable charge. At −3 and −4 there were two that we had reached by relaxations, at this charge or others, from a starting structure with the guest in a host atom's place and that atom beside it. Each was relaxed in r²SCAN in the first supercell and, if it was sound there, in the larger one, which decides. At −3 and −4 it gave the only state that the defect holds by itself in r²SCAN. This study's search in PBEsol hadn't reached −3 and −4. Each form that we had reached so was also tried in PBEsol at any nearby charge where it seemed promising, and only the best were supplied.", "But for what was supplied, only its likeliest places and some random ones were calculated, so a lower one may have been missed.", "A guest that takes a host atom's site, and leaves that atom between the others, can count as this defect too, but the search often misses such forms. The values aren't compared with those of the two as separate defects, which may cost less.", "At a charge of −2 and −4 it has in effect taken one O's site in the first supercell, so the atom without a site is the host's.", "Only the nearest neighbours are listed, so longer bonds may be left out.", "Every value leaves out spin–orbit coupling, which in r²SCAN hardly changes the host's gap.", "The host was relaxed with its symmetry kept. On a coarser k-mesh that both codes took, VASP's gap with the supercell's PAW files differs from our DFT code's in HSE06 by +0.002 eV (+0.0%), and in DD-RSH-CAM by +0.007 eV (+0.1%).", "DD-RSH-CAM's share of exact exchange comes from the electronic permittivity in r²SCAN, and wasn't made self-consistent. Fitted to the screening in the random-phase approximation on r²SCAN's bands, its inverse range is 1.49 Å⁻¹.", "The search can still miss a lower structure. In 91 settled defects of a random sample, twelve further random starting structures at each charge that they held lowered the least energy at some Fermi level by over 0.1 eV in 11, in r²SCAN's first supercell. The median of those falls was 0.4 eV (17% of the gap), and the largest 1.9 eV. Counting unstable charges too, 27 of 424 states fell by over 0.1 eV. This record's values include no such further random structures.", "At a charge of +1, the stage with random starts replaced the search's earlier state, for a gain of under 0.5 eV. That earlier state didn't go on to any larger supercell or hybrid, where it could be the lower. ", "To scale any error here, 0.1 eV is 1.8% of this crystal's gap in HSE06. The tests and other runs of ours that the methods' notes cite mostly used earlier builds of the programs."], "on r²SCAN": ["Aligned by the mean electrostatic potential, HSE06's valence-band top lies 0.72 eV below r²SCAN's, and its conduction-band bottom 0.40 eV above r²SCAN's, whose gap is 4.59 eV with the supercell's settings. Unless it is said below, a deep level stays put while those edges move, so its depth changes by that edge's shift.", "With r²SCAN, VASP also relaxed the states that are stable or nearly so in a larger supercell, of 144 atoms whose images lie 12.7 Å apart, and corrected them likewise. That changed their energies by +0.07 eV at +4, −0.03 eV at +3, −0.20 eV at +2, −0.06 eV at +1, −0.07 eV at 0, −0.24 eV at −1, −0.06 eV at −2, +0.20 eV at −3 and +0.12 eV at −4. The results include those changes, while the structures and the relaxation that follows a capture are the first cell's. Any other charge takes the change of the nearest one that was repeated. Counting from the valence-band top, the first cell alone gave (+4/−2) at 3.58 eV; (−2/−4) at 4.35 eV. A still larger cell might move (+4/+2) by up to as much again, either way.", "The level (+4/+2) takes more than one electron at once (negative U), and there the charge +3 lies 0.72 eV higher. The level (+2/−2) takes more than one electron at once (negative U), and there the charge +1 lies 0.39 eV higher, 0 lies 0.48 eV higher and −1 lies 0.66 eV higher. The level (−2/−4) takes more than one electron at once (negative U), and there the charge −3 lies 1.03 eV higher.", "At a charge of +2, it has 2 O at 1.30 Å. At a charge of +4, it has 4 O at 1.39 Å. At a charge of −2, it has 1 O at 1.42 Å, and one O atom has moved 1.6 Å away from it. At a charge of −4, it has 4 Zr at 2.09 to 2.17 Å, and one O atom has moved 2.2 Å away from it.", "At a charge of 0 it or the atoms near it can rearrange, but the best such structure that was found misses being stable by 0.48 eV where it comes nearest: it has 2 O at 1.43 to 1.54 Å.", "At a charge of +1 the defect can capture a hole from the valence-band top, which frees 3.96 eV. Its luminescence isn't settled, since in one parabola the forces would account for under half of the relaxation within the cell (as where a bond forms or breaks, or more rarely where one k-point sets the two states' unlike orientations apart in energy). The atoms then move, by 12.5 amu^½ Å in mass-weighted distance. Any error in HSE06's gap passes into these energies. This capture is at the level (+2/+1), 3.96 eV above the valence-band top and 1.75 eV below the conduction-band bottom. That isn't among the levels above, since the state at a charge of +1 misses being stable by 0.39 eV where it comes nearest. In that state, with one unpaired electron and 43% of the atoms' spin on one C, it has 2 O at 1.37 Å, and 2 O atoms have moved 0.9 Å off their sites.", "At a charge of −2 at least one starting structure didn't settle, or moved atoms too far out for this cell, and is left out. The study stops at a charge of −4, though the defect may have room for more electrons. So a level may be missing, and the formation energy too high where the Fermi level is high.", "With the Fermi level at the valence-band top, the formation energy is 18.45 eV at a charge of −3. By these runs that charge is never stable.", "With the Fermi level less than 2.09 eV above the valence-band top, or less than 0.25 eV below the conduction-band bottom, its energy is below zero, so it would form until it had pushed the Fermi level back.", "HSE06 often makes so wide a gap too narrow, by a few tenths of an eV or, in the widest, by over 2 eV, so levels may lie further from one edge or both than is given, and one just inside the true gap may be missed. The edges' error also passes into the formation energies of charged states, and of those with a shallow or localised carrier.", "The chemical potentials rest on energies at 0 K in r²SCAN, by our DFT code, of the elements, the host and any competing phases, each relaxed within its symmetry and searched for lower magnetic states in small cells. Those phases were picked from lists of known and predicted crystals by earlier calculations and learned potentials' estimates, so one may have been missed. Unmeasured cells that seem to be only the host with a little of the guest weren't counted."], "on HSE06": ["Our DFT code then relaxed the perfect cell and nine of the defect's structures in HSE06, on the same lattice. The perfect cell's atoms moved by up to 0.02 Å, which gained 0.02 eV, and the defect's structures were given the same moves beforehand. The valence-band top and the gap of 5.71 eV are HSE06's by our DFT code for the crystal's own cell, whose atoms were relaxed likewise, but on a k-mesh and with its symmetry kept. That hardly changed the gap.", "At each structure's end our DFT code searched for a lower electronic state, with the net spin free. The atoms were held in that search, so it can miss a state that is lower only once they have moved. For the states that count it found none more than 0.03 eV lower.", "Last, this hybrid relaxed the defect straight from each supplied structure. At −3 and −4 that gave the state that counts, whose gain on relaxing is from there.", "With r²SCAN, VASP also relaxed the states that are stable or nearly so in a larger supercell, of 144 atoms whose images lie 12.7 Å apart, and corrected them likewise. That changed their energies by +0.07 eV at +4, −0.03 eV at +3, −0.20 eV at +2, −0.06 eV at +1, −0.07 eV at 0, −0.24 eV at −1, −0.06 eV at −2, +0.20 eV at −3 and +0.12 eV at −4. HSE06 wasn't run in that cell, and its energies at those charges are given the same changes. A still larger cell might move a level by up to as much again, either way. Any other charge takes the change of the nearest one that was repeated.", "As the Fermi level rises through the gap, the defect's charge goes from +4 to −2, then −4. (+4/−2) lies 3.69 eV above the valence-band top and 2.02 eV below the conduction-band bottom. It takes more than one electron at once (negative U), and there the charge +3 lies 0.81 eV higher, +2 lies 0.08 eV higher, +1 lies 0.50 eV higher, 0 lies 0.73 eV higher and −1 lies 0.80 eV higher. (−2/−4) lies 4.55 eV above the valence-band top and 1.16 eV below the conduction-band bottom. It takes more than one electron at once (negative U), and there the charge −3 lies 1.23 eV higher.", "Counting from the valence-band top, the study from r²SCAN's energies, in the same gap, has (+4/+2) at 3.54 eV; (+2/−2) at 3.57 eV; (−2/−4) at 4.44 eV.", "At a charge of +4, it has 4 O at 1.37 to 1.40 Å. At a charge of −2, it has 1 O at 1.41 Å, and one O atom has moved 1.6 Å away from it. At a charge of −4, it has 4 Zr at 2.08 to 2.17 Å, and one O atom has moved 2.2 Å away from it.", "At a charge of +2 it can rearrange, but the best such structure that was found misses being stable by 0.08 eV where it comes nearest: it has 2 O at 1.28 Å.", "The defect's own relaxation in HSE06 gained 0.04 eV at +4, 0.04 eV at +3, 0.05 eV at +2, 0.03 eV at +1, 0.04 eV at 0, 0.03 eV at −1, 0.03 eV at −2, 0.03 eV at −3 and 0.03 eV at −4.", "At a charge of −2 at least one starting structure didn't settle, or moved atoms too far out for this cell, and is left out. The study stops at a charge of −4, though the defect may have room for more electrons. So a level may be missing where the Fermi level is high.", "HSE06 often makes so wide a gap too narrow, by a few tenths of an eV or, in the widest, by over 2 eV, so levels may lie further from one edge or both than is given, and one just inside the true gap may be missed."], "on DD-RSH-CAM": ["Our DFT code then relaxed the perfect cell and nine of the defect's structures in DD-RSH-CAM, on the same lattice. The perfect cell's atoms moved by up to 0.03 Å, which gained 0.08 eV, and the defect's structures were given the same moves beforehand. The valence-band top and the gap of 6.64 eV are DD-RSH-CAM's by our DFT code for the crystal's own cell, whose atoms were relaxed likewise, but on a k-mesh and with its symmetry kept. That widened the gap by 0.03 eV. DD-RSH-CAM's share of exact exchange falls from 100% at short range to 20% at long range, which is the inverse of the crystal's electronic permittivity, and is half way between at 0.3 Å. Where a band edge is made of d levels whose shell isn't full, DD-RSH-CAM's gap can be far too wide: by 1 to 3 eV in the monoxides from MnO to NiO (Liu et al., 2020, J. Phys.: Condens. Matter 32, 015502). In our tests it is 0.7 eV too wide in TiO₂, whose shell is empty, and in LiCoO₂, whose cobalt has no moment, it is 6.5 eV where HSE06 gives 4.2.", "At each structure's end our DFT code searched for a lower electronic state, with the net spin free. The atoms were held in that search, so it can miss a state that is lower only once they have moved. For the states that count it found none more than 0.03 eV lower.", "Last, this hybrid relaxed the defect straight from each supplied structure. At −3 and −4 that gave the state that counts, whose gain on relaxing is from there.", "With r²SCAN, VASP also relaxed the states that are stable or nearly so in a larger supercell, of 144 atoms whose images lie 12.7 Å apart, and corrected them likewise. That changed their energies by +0.07 eV at +4, −0.03 eV at +3, −0.20 eV at +2, −0.06 eV at +1, −0.07 eV at 0, −0.24 eV at −1, −0.06 eV at −2, +0.20 eV at −3 and +0.12 eV at −4. DD-RSH-CAM wasn't run in that cell, and its energies at those charges are given the same changes. A still larger cell might move a level by up to as much again, either way. Any other charge takes the change of the nearest one that was repeated.", "As the Fermi level rises through the gap, the defect's charge goes from +4 to −2, then −4. (+4/−2) lies 4.34 eV above the valence-band top and 2.30 eV below the conduction-band bottom. It takes more than one electron at once (negative U), and there the charge +3 lies 0.81 eV higher, +2 lies 0.03 eV higher, +1 lies 0.46 eV higher, 0 lies 0.81 eV higher and −1 lies 0.78 eV higher. (−2/−4) lies 5.19 eV above the valence-band top and 1.44 eV below the conduction-band bottom. It takes more than one electron at once (negative U), and there the charge −3 lies 1.25 eV higher.", "Counting from the valence-band top, the study from r²SCAN's energies, in HSE06's gap of 5.7 eV, has (+4/+2) at 3.54 eV; (+2/−2) at 3.57 eV; (−2/−4) at 4.44 eV. That puts (+4/+2) 2.17 eV, (+2/−2) 2.14 eV and (−2/−4) 1.27 eV below HSE06's conduction-band bottom.", "At a charge of +4, it has 4 O at 1.35 to 1.39 Å. At a charge of −2, it has 1 O at 1.40 Å, and one O atom has moved 1.6 Å away from it. At a charge of −4, it has 4 Zr at 2.09 to 2.17 Å, and one O atom has moved 2.3 Å away from it.", "At a charge of +2 it can rearrange, but the best such structure that was found misses being stable by 0.03 eV where it comes nearest: it has 2 O at 1.27 Å.", "The defect's own relaxation in DD-RSH-CAM gained 0.11 eV at +4, 0.11 eV at +3, 0.13 eV at +2, 0.08 eV at +1, 0.08 eV at 0, 0.08 eV at −1, 0.08 eV at −2, 0.10 eV at −3 and 0.10 eV at −4.", "At a charge of −2 at least one starting structure didn't settle, or moved atoms too far out for this cell, and is left out. The study stops at a charge of −4, though the defect may have room for more electrons. So a level may be missing where the Fermi level is high."]}, "run_times": ["HSE06 single point, with a search for lower states, in our DFT code (60 atoms): 186 s on 8 vCPUs (AMD EPYC).", "HSE06 relaxation, with a search for lower states, in our DFT code, 8 runs (60 to 61 atoms): 112 to 818 s each on 8 vCPUs (AMD EPYC, Intel Xeon).", "HSE06 band edges of the host in our DFT code (6 atoms): 7 s on 16 vCPUs (AMD EPYC).", "HSE06 relaxation of the host's own cell in our DFT code (6 atoms): 18 s on 8 vCPUs (AMD EPYC).", "HSE06 band edges of the host in our DFT code (6 atoms): 16 s on 8 vCPUs (AMD EPYC).", "DD-RSH-CAM single point, with a search for lower states, in our DFT code (60 atoms): 276 s on 8 vCPUs (AMD EPYC).", "DD-RSH-CAM relaxation, with a search for lower states, in our DFT code, 8 runs (60 to 61 atoms): 160 to 2,189 s each on 8 vCPUs (AMD EPYC, Intel Xeon).", "DD-RSH-CAM band edges of the host in our DFT code (6 atoms): 8 s on 16 vCPUs (AMD EPYC).", "DD-RSH-CAM relaxation of the host's own cell in our DFT code (6 atoms): 31 s on 8 vCPUs (Intel Xeon).", "DD-RSH-CAM band edges of the host in our DFT code (6 atoms): 13 s on 8 vCPUs (AMD EPYC).", "HSE06 relaxation, with a search for lower states, in our DFT code, 2 runs (61 atoms): 15 to 17 s each on one H100.", "DD-RSH-CAM relaxation, with a search for lower states, in our DFT code, 2 runs (61 atoms): 24 to 28 s each on one H100.", "HSE06 single point of a reference in our DFT code (4 atoms): 24 s on 8 vCPUs (AMD EPYC).", "r²SCAN single point, with a search for lower states, in our DFT code, 5 runs (60 to 61 atoms): 42 to 101 s each on 8 vCPUs (AMD EPYC, AMD EPYC 9755, Intel Xeon).", "r²SCAN single point of a reference in our DFT code (4 atoms): 4 s on 8 vCPUs (AMD EPYC)."]}